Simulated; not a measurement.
{"formula": "Mn15Si26", "space_group": "Fddd", "property": "a calculation that gave no result", "of": "the band gap in the modified Becke–Johnson potential, a semilocal stand-in for a hybrid", "method": {"name": "the mBJ potential, starting from the crystal as relaxed in r²SCAN", "program": "VASP 6.6.1", "in_general": "Tran and Blaha's potential (2009) is made for gaps. It is self-consistent on the ground state's structure and magnetic order, without spin–orbit coupling. In our tests against measured gaps, it erred by 0.2 eV without bias for 29 common s–p semiconductors, where r²SCAN was 0.55 too low. mBJ averaged 0.7 too low for wide-gap insulators, 0.4 for empty d shells and 1.3 for copper(I). Open d shells can be far off. VASP gives the potential and its levels, and our own scripts find the band edges."}, "notes": ["Its times may leave out other runs that it had begun."], "structure": {"origin_choice": 2, "cell": {"a": 7.686, "b": 7.747, "c": 64.468}, "sites": [["Mn", "8a", 0.125, 0.125, 0.125], ["Mn", "16g", 0.125, 0.125, 0.058], ["Mn", "16g", 0.125, 0.125, 0.2578], ["Mn", "16g", 0.125, 0.125, 0.3252], ["Mn", "16g", 0.125, 0.125, 0.3899], ["Mn", "16g", 0.125, 0.125, 0.4595], ["Mn", "16g", 0.125, 0.125, 0.5236], ["Mn", "16g", 0.125, 0.125, 0.5927], ["Si", "16f", 0.125, 0.4634, 0.125], ["Si", "32h", 0.042, 0.3704, 0.0089], ["Si", "32h", 0.0473, 0.3605, 0.2771], ["Si", "32h", 0.0581, 0.3469, 0.546], ["Si", "32h", 0.0768, 0.3273, 0.8166], ["Si", "32h", 0.0973, 0.3048, 0.0876], ["Si", "32h", 0.114, 0.2926, 0.3564]], "relaxed_in": "r²SCAN", "starting_structure": "a measured one from the Crystallography Open Database"}, "notes_on_the_results": {"notes": ["It was stopped before it finished."]}, "run_times": {"this_calculation": ["VASP, mBJ ground state and band-edge search, including its r²SCAN start, unfinished (82 atoms, 35 k-points, spin-polarised): 13 h on 60 vCPUs (AMD EPYC)."]}}